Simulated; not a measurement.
{"step": "Si2Cl6* → SiCl2SiCl3* + Cl*", "covered_by": "CH2CHCH2*, 2 in the cell, or 1.9 a nm²", "face": "δ-Ni₂Si(100)", "about": "Part of a network of reactions for the thermal atomic layer deposition of Ni2Si on itself. The slab was cut from the crystal at rev-vdW-DF2's lattice (a = 5.016, b = 3.715, c = 7.040 Å), and is 6.9 Å thick, with its lowest 44% of atoms held and Ni outermost. In rev-vdW-DF2 it had the lowest surface energy, by only 1 to 3%, of 57 endings of 9 low-index faces that aren't polar, each in its smallest cell, at chemical potentials midway between those of the film's equilibria with its two neighbouring solids. In rev-vdW-DF2's tests of this slab with Cl, CO and an adatom, a finer k-mesh than the energies' moved an energy of adsorption by up to 0.007 eV (0.5%), a wider cell (where the site was the same) by 0.009 eV (0.7%), and more held layers by 0.07 eV (5.0%), where the percentages are of those energies' mean size. The film is taken to be this form of the crystal, though it may grow in another, or be amorphous.", "method": "Plane-wave PAW DFT in our DFT code. rev-vdW-DF2 made the structures and vibrations, from starts that learned potentials proposed, and r²SCAN+rVV10, optB88-vdW and RPBE are single points on those structures. optB88-vdW is close kin to rev-vdW-DF2, so their agreement shows little. RPBE has no dispersion, so it binds large fragments too weakly, to the slab and to each other. A star marks what is adsorbed. Energies are electronic, with no zero-point energy unless they say so. PET-MAD ran with D3 dispersion. The slab is Ni48Si24, with its lowest 32 atoms held, in a cell of 1.05 nm² by 25 Å, with a dipole correction. Its k-mesh is 2×2 shifted for structures and 3×3 for energies, which are extrapolated from a Gaussian smearing of 0.2 eV. Each energy had a search for lower electronic states. rev-vdW-DF2's also tested for a magnet, and the other methods have spin only where it found one. In a bond or a structure the slab's atoms are marked (s) and the layer's (l), and z is from the slab's highest atom under the layer alone. Atoms count as bonded within 1.22 times the sum of their covalent radii plus 0.1 Å, and hollows of different stacking aren't told apart. Wavenumbers are with the slab held still, so by the reduced mass the stretch of a bond to one of its atoms is too low, by up to about half where that atom is much the lighter. The layer is held still too, so the stretch of a heavy atom's bond to one of its light atoms can be several times too low. The layer's copies are spectators, and whatever the equation names is added to them. Every structure has that same count, which stay whole on the slab but are arranged anew, and its energy is taken against the layer alone, as its own search arranged it, which needn't be the lowest way. What is added can squeeze the spectators into the rest of a small cell, which can cost more than on a wide face at this coverage. Only a metal atom that is added, bare or in a complex, may bond to spectators, and not if one of its ligands is their like. Any other bond to one counts as another species, and so as another step. Whether such a layer would form, or last at a process's temperature, isn't tested here. Each reactant and product is at its lowest found, in a cell of its own with the whole layer. But Si2Cl6* was sought by landing the free molecule, so a lower form may lie behind a barrier. A path may pass through such a form, and the values still count from the given one.", "the_layer_alone_in_rev-vdW-DF2": {"copies_by_their_bonds": {"C to 1 Ni (×3)": 2}}, "search": "The learned potential PET-MAD began 18 scans and 40 guesses with the bonds half made, tried tops in 80 further arrangements of the spectators, and refined the lowest. DFT tried 3 of its lowest paths, and a lower one may exist. Moves between sites, of the spectators too, are taken to be faster than the step.", "known_errors": ["Against 15 barriers of small molecules on Ru, Rh, Ir and NiAl, derived from measurements (three are those of functionals that match molecular beams, one of them RPBE), the mean absolute error was 0.41 eV (46% of the mean size) in rev-vdW-DF2, 0.50 (55%) in r²SCAN+rVV10, 0.35 (39%) in optB88-vdW and 0.16 (18%) in RPBE. On average rev-vdW-DF2 put the 7 from the gas 0.56 eV (77%) too low, the 5 splittings on the surface 0.29 eV (31%) too low and the 3 recombinations 0.28 eV (22%) too high. In rev-vdW-DF2, 29 differences between them of over 0.2 eV (0.87 on average) were 58% off, and 86% had the right sign. So rev-vdW-DF2 missed our pass mark (0.2 eV and 25%, with differences under 50% off and 85% right in sign). RPBE met it. Trends between faces are barely tested. No measured case had a halogen, a precursor or a large ligand, or was on Mo or a silicide.", "That check is of clean faces. Among spectators only two values were checked, water's binding among O on Ru and CO's barrier to burning among O on Rh (with 0.44 of a layer, against the measured 0.5), and the mean absolute error was 0.18 eV (20% of the mean size) in rev-vdW-DF2, 0.33 (37%) in r²SCAN+rVV10, 0.18 (21%) in optB88-vdW and 0.27 (30%) in RPBE. These are too few for a pass.", "A lower arrangement may exist. A fragment that is no step's reactant has seldom had such a start.", "Of 161 random states and tops on covered faces, a search twice as long from another seed found one lower by over 0.1 eV for 29 (18%), by 1.12 eV at most, and only a higher one for 25. It found one for 1 of the 2 that had none.", "In 14 random cases with no spin in the narrower cells, VASP's r²SCAN+rVV10 gave the saddles' heights over their two ends within 0.008 eV of this program's on average (1.0% of their mean size), and 0.04 eV at worst."], "outcome": "The top is a saddle that was converged on DFT's forces, with a negative curvature along its mode. DFT relaxations from its two sides gave the structures before and after it. Those could stop at 0.05 eV/Å, so either may be a shelf and no true minimum. The saddle's mode hardly changes the reacting Si–Cl distance, so it's mainly another motion, such as a turn, a slide or an approach to the slab.", "top_above_the_reactants_eV": {"covered": {"rev-vdW-DF2": 0.25, "r²SCAN+rVV10": 0.27, "optB88-vdW": 0.29, "RPBE": 0.5, "range": "0.25 eV, 76% of their mean size (0.04 eV without RPBE)"}, "clean": {"rev-vdW-DF2": 0.27, "r²SCAN+rVV10": 0.32, "optB88-vdW": 0.31, "RPBE": 0.45}}, "top_above_the_free_molecule_eV": {"covered": {"rev-vdW-DF2": -0.78, "r²SCAN+rVV10": -0.95, "optB88-vdW": -0.88, "RPBE": 1.36, "range": "2.31 eV, 233% of their mean size (0.17 eV without RPBE)", "signs": "differ, but only by RPBE's"}, "clean": {"rev-vdW-DF2": -0.83, "r²SCAN+rVV10": -1.02, "optB88-vdW": -0.88, "RPBE": 0.71}}, "rise_of_the_top_from_the_clean_face_eV": {"rev-vdW-DF2": 0.05, "r²SCAN+rVV10": 0.07, "optB88-vdW": 0.0, "RPBE": 0.64, "range": "0.64 eV, 337% of their mean size (0.07 eV without RPBE)", "signs": "too near zero to tell"}, "rates": {"about": "By transition-state theory, at kT/h over the highest in free energy of the top and the two sides, with no tunnelling, diffusion or count of equivalent paths. Where two fragments meet, a constant is per site, and is to be multiplied by both coverages. The adsorbate's atoms vibrate harmonically on a rigid slab, with imaginary modes and those under 50 cm⁻¹ raised to that, which understates the entropy of what is loosely bound. They leave out the layer's own vibrations and the entropy of its arrangements. The products apart have no energy here, so no rise to them is counted.", "°C": [200, 300, 400], "forward": {"rev-vdW-DF2_zero_point_change_to_the_top_eV": -0.01, "rev-vdW-DF2_prefactor_over_the_top_at_300_°C_per_s": "1.5e+12", "log10_rate_constant_per_s": {"rev-vdW-DF2": [9.6, 10.1, 10.4], "r²SCAN+rVV10": [9.4, 9.9, 10.3], "optB88-vdW": [9.2, 9.8, 10.1], "RPBE": [7.0, 7.9, 8.5], "range": [2.6, 2.2, 1.9], "range_without_RPBE": [0.4, 0.3, 0.3]}}, "from_the_gas": {"about": "Of an ideal gas that is trapped at every collision, and then either leaves or takes this step, on 15 sites a nm². It assumes a free way to where the path begins, which may be a ready hole in the layer, so the real chance may be orders of magnitude lower.", "collisions_per_site_and_s_at_10_Pa": [4900.0, 4500.0, 4100.0], "log10_chance_per_collision_if_the_way_in_is_free": {"rev-vdW-DF2": [0.0, -0.1, -0.3], "r²SCAN+rVV10": [0.0, 0.0, 0.0], "optB88-vdW": [0.0, 0.0, -0.1], "RPBE": [-20.6, -17.9, -15.9], "range": [20.6, 17.9, 15.9], "range_without_RPBE": [0.0, 0.1, 0.3]}}}, "in_rev-vdW-DF2": {"apart": {"Si2Cl6*": "Cl to 1 Ni (×2)"}, "along_the_path": {"before": {"eV_against_the_top_on_the_structures_mesh": -0.26, "parting_Si5–Cl6_Å": 2.1, "bonded": "Cl to 1 Ni (×2)"}, "top": {"eV_against_the_top_on_the_structures_mesh": 0.0, "parting_Si5–Cl6_Å": 2.1, "bonded": "Cl to 1 Ni (×3)"}, "after": {"eV_against_the_top_on_the_structures_mesh": -1.22, "parting_Si5–Cl6_Å": 3.66, "bonded": "Cl to 1 Ni (×2); Si to 2 Ni; Cl to 1 Ni and 1 Si"}}, "at_the_top": {"bonds_to_the_slab_Å": {"Cl1–Ni(s)": [2.29], "Cl6–Ni(s)": [2.31], "Cl8–Ni(s)": [2.45]}, "own_bonds_Å": {"Cl1–Si2": 2.09, "Si2–Cl3": 2.04, "Si2–Cl4": 2.05, "Si2–Si5": 2.34, "Si5–Cl6": 2.1, "Si5–Cl7": 2.08, "Si5–Cl8": 2.1}, "bader_charge_e": -0.17, "bader_charges_e": {"Cl1": -0.71, "Si2": 2.1, "Cl3": -0.72, "Cl4": -0.71, "Si5": 1.99, "Cl6": -0.7, "Cl7": -0.71, "Cl8": -0.7}, "work_function_eV": {"the_layer_alone": 4.36, "with_it": 4.22}, "wavenumbers_cm-1": "115i 28 43 52 64 80 89 95 106 115 128 142 157 174 201 211 217 299 390 473 509 519 559 566", "to_the_nearest_spectators_Å": ["Cl1–H(l) 2.50", "Si5–H(l) 2.66"], "structure_Å": "Cl1 0.00 0.00 2.14; Si2 1.77 0.59 3.09; Cl3 2.39 2.43 2.47; Cl4 1.32 0.68 5.09; Si5 3.42 -1.02 2.68; Cl6 2.49 -2.83 2.15; Cl7 4.17 -1.54 4.55; Cl8 5.14 -0.11 1.88; Ni(s) 0.15 0.38 -0.12; Ni(s) 2.84 -2.15 -0.03; Ni(s) 4.62 -0.30 -0.51; H(l) -1.71 1.82 2.12; H(l) 5.10 -2.90 1.84"}}, "notes": ["On the clean face, the saddle's mode hardly changes the reacting Cl–Si distance, so it's mainly another motion, such as a turn, a slide or an approach to the slab.", "In RPBE the reactant lies above the free molecule at this structure, so barriers and rates from that state mean little there."], "doubts": ["The barrier to getting through the layer from the gas has no estimate here, and may be what limits this step."], "run_times": ["a search for a fragment's layers with the learned potential PET-MAD (152 atoms): 7,235 s on 16 vCPUs (AMD EPYC).", "anneals by molecular dynamics, and relaxations with a learned potential, and not DFT (88 atoms): 114 s on one shared H100.", "relaxations with a learned potential, and not DFT (88 atoms): 1 s on one shared H100.", "rev-vdW-DF2 relaxation of a slab in our DFT code, 5 runs (88 atoms): 112 to 249 s each on 16 vCPUs (AMD EPYC).", "rev-vdW-DF2 single point on a slab in our DFT code, with a search for lower electronic states, 3 runs (88 to 96 atoms): 39 to 364 s each on 16 vCPUs (AMD EPYC, Intel Xeon).", "a search for a fragment's poses with the learned potential PET-MAD (80 atoms): 563 s on 16 vCPUs (AMD EPYC).", "a search for a step's saddles with the learned potential PET-MAD, 2 runs (80 to 96 atoms): 1,544 to 2,801 s each on 16 vCPUs (AMD EPYC, Intel Xeon).", "a search for a fragment's poses among spectators with the learned potential PET-MAD (96 atoms): 724 s on 16 vCPUs (Intel Xeon).", "rev-vdW-DF2 search for a saddle and its ends in our DFT code, with the learned potential PET-MAD choosing the steps (96 atoms): 1,620 s on 16 vCPUs (AMD EPYC).", "r²SCAN+rVV10 single point on a slab in our DFT code, with a search for lower electronic states, 2 runs (88 to 96 atoms): 178 to 269 s each on 16 vCPUs (AMD EPYC, Intel Xeon).", "optB88-vdW single point on a slab in our DFT code, with a search for lower electronic states, 2 runs (88 to 96 atoms): 48 to 67 s each on 16 vCPUs (AMD EPYC).", "RPBE single point on a slab in our DFT code, with a search for lower electronic states, 2 runs (88 to 96 atoms): 48 to 54 s each on 16 vCPUs (AMD EPYC).", "rev-vdW-DF2 force constants of an adsorbate by finite differences in our DFT code, 2 runs (96 atoms): 315 to 584 s each on 16 vCPUs (AMD EPYC, Intel Xeon)."]}